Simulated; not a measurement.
{"formula": "HfTiZn6", "space_group": "P-6m2", "property": "electric field gradients and quadrupole couplings", "method": {"name": "r²SCAN", "program": "dft", "known_error": "In our tests on 74 crystals, 83 quadrupole couplings of various elements lay typically 10% from the measured ones, and within 25% four times in five, though small ones can be far off."}, "notes": ["The gradients are for atoms at rest. Vzz is the tensor's principal value of largest size. A coupling is the size of eQVzz/h, for the isotope's tabulated quadrupole moment Q (Stone, IAEA, INDC(NDS)-0833, 2021). A site's number counts its element's sites in the structure's order.", "Spin–orbit coupling is left out, which can move the gradients at and beside Hf. In our tests it moved some heavy elements' by next to nothing, and Bi's in Bi₂Se₃ by over half."], "caution": "Some of these results are doubtful; see the notes after them.", "structure": {"cell": {"a": 5.683, "c": 4.315}, "sites": [["Hf", "1a", 0, 0, 0], ["Ti", "1d", "1/3", "2/3", 0.5], ["Zn", "3j", 0.5022, 0.4978, 0], ["Zn", "3k", 0.8251, 0.1749, 0.5]], "relaxed_in": "r²SCAN", "starting_structure": "a calculated one from the Alexandria database"}, "values": {"sites": {"Hf": {"Vzz_1e21_V_per_m2": 12.1, "asymmetry": 0.0, "isotope": "177Hf", "quadrupole_coupling_size_MHz": 986, "highest_NQR_line_MHz": 211}, "Ti": {"Vzz_1e21_V_per_m2": 1.39, "asymmetry": 0.0, "isotope": "49Ti", "quadrupole_coupling_size_MHz": 8.28, "highest_NQR_line_MHz": 1.77}, "Zn1": {"Vzz_1e21_V_per_m2": 4.51, "asymmetry": 0.73, "Vzz_axis": "at right angles to c", "isotope": "67Zn", "quadrupole_coupling_size_MHz": 13.3, "highest_NQR_line_MHz": 3.68}, "Zn2": {"Vzz_1e21_V_per_m2": 4.21, "asymmetry": 0.29, "Vzz_axis": "at right angles to c", "isotope": "67Zn", "quadrupole_coupling_size_MHz": 12.4, "highest_NQR_line_MHz": 3.67}}}, "ground_state": {"method": "r²SCAN", "program": "dft", "energy_above_hull_meV_per_atom": 28, "magnetic_order": "none"}, "notes_on_the_results": {"notes": ["At Hf and Ti, a coarser mesh of k-points may change the gradient by up to a quarter, or by 0.04 × 10²¹ V/m² where it is small."]}, "run_times": {"this_property": ["r²SCAN single point with electric field gradients (8 atoms, 4,275 k-points): 27 s on 16 vCPUs (AMD EPYC).", "r²SCAN single point with electric field gradients (8 atoms, 1,815 k-points): 53 s on 4 vCPUs (AMD EPYC).", "Together these used 11 vCPU-minutes."]}}